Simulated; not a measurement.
{"formula": "PbS", "space_group": "Fm-3m", "property": "orbital make-up of the electronic states", "method": {"name": "r²SCAN+rVV10, with Löwdin's projections of the states", "program": "our DFT code", "known_error": "In our tests on 61 crystals, our DFT code and VASP agreed within 0.05 eV on a centre and 1 point on a share nine times in ten, but another choice of orbitals often changes a share by 10 to 60% of itself, and typically moves a centre by 0.1 eV, or by 0.3 for an early metal's d and 0.7 for a metal's p."}, "notes": ["Our DFT code projects the states on free atoms' orbitals, made orthogonal by Löwdin's method, and our own script averages over energy, so counts and shares are approximate.", "A shell's centre is the mean energy of the middle 80% of its filled states, over all its element's atoms, and its marks are the means around their 10% and 90% points. Its count includes its share of the bonds, so a formally empty shell has one too.", "Energies are from the valence-band top, and states are counted down to −17 eV. A shell may have gaps between its marks, so its centre is a mean and needn't be a level. Weight in a distant band can pull a mark far out, and the centre too.", "The shares of the highest filled and the lowest empty state are means over any states that are degenerate with them. Those within 0.3 eV can differ, since a flatter band nearby can outweigh that state.", "The rest of the states lies in shells that aren't named, such as most elements' outer s, or in no orbital, as between the atoms.", "These states are calculated without spin–orbit coupling, which would split Pb 6p, and could mix or swap the make-up of the band edges.", "The remaining notes are on the crystal's structure and ground state.", "The ground state's two gaps alone don't show whether spin–orbit coupling has inverted the bands.", "Without spin–orbit coupling, the gap in r²SCAN+rVV10 of a compound of Pb, Bi or Po can be far wider than the real one, as it is in PbTe and Bi₂Te₃.", "With spin–orbit coupling a gap in r²SCAN+rVV10 is usually too narrow, unless the bands are inverted, so it needn't be nearer the real one than the gap without."], "structure": {"cell": {"a": 5.941}, "sites": [["Pb", "4a", 0, 0, 0], ["S", "4b", 0.5, 0.5, 0.5]], "relaxed_in": "r²SCAN+rVV10", "starting_structure": "a calculated one from the Materials Project"}, "values": {"filled_shells": {"Pb 6s": {"electrons_per_atom": 1.9, "centre_eV": -7.45, "lower_mark_eV": -9.8, "upper_mark_eV": -1.6}, "Pb 6p": {"electrons_per_atom": 1.5, "centre_eV": null, "lower_mark_eV": null, "upper_mark_eV": -1.8}, "S 3p": {"electrons_per_atom": 4.7, "centre_eV": -2.77, "lower_mark_eV": -5.8, "upper_mark_eV": -1.1}}, "shares_within_0.3_eV_of_the_valence_band_top_percent": {"S 3p": 63, "Pb 6s": 26, "Pb 6p": 8, "the rest": 3}, "shares_within_0.3_eV_of_the_conduction_band_bottom_percent": {"Pb 6p": 69, "S 3p": 6, "Pb 6s": 1, "the rest": 23}, "shares_of_the_highest_filled_state_percent": {"S 3p": 70, "Pb 6s": 29, "the rest": 2}, "shares_of_the_lowest_empty_state_percent": {"Pb 6p": 74, "the rest": 26}}, "ground_state": {"method": "r²SCAN+rVV10", "program": "our DFT code", "energy_above_hull_meV_per_atom": 0, "magnetic_order": "none"}, "notes_on_the_results": {"notes": ["Part of Pb 6p lies far down, among the s bands, which pull its lower mark down to −12.9 eV, and can pull its centre too, which comes out at −4.62 eV, so neither is given as a value.", "The remaining notes are on the crystal's structure and ground state.", "The crystal's relaxation began in space group Pnma with 8 atoms in the primitive cell, and ended within 0.03 Å of the higher symmetry of space group Fm-3m."]}, "run_times": {"this_property": ["Our DFT code, r²SCAN+rVV10 single point with density of states (2 atoms, 9×9×9 k-mesh, 16×16×16 k-mesh for the density of states): 4 s on 4 vCPUs (AMD EPYC)."]}}